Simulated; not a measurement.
{"formula": "Mg3(BO3)(OH)3", "space_group": "P6_3/m", "property": "elastic stiffness", "method": {"name": "r²SCAN, from the stresses under strains of about 1% with the atoms relaxed, at 0 K", "program": "dft", "known_error": "In our tests of r²SCAN on semiconductors and insulators without moments, the bulk modulus was typically 6% from the measured one (167 crystals), and the shear modulus 4%, mostly too high (57)."}, "notes": ["The constants are the independent ones, in Voigt's notation, with x along a and y in the plane of a and b.", "The first three moduli are a polycrystal's, as Hill's means of Reuss's and Voigt's bounds, and they give the sound speeds and the Debye temperature. The hydrostatic bulk modulus is a single crystal's, in the limit of zero pressure. The minimum conductivity is Cahill's estimate of what vibrations alone would carry in the same solid fully disordered, at high temperature, and isn't the crystal's.", "An elastically stable crystal can still have unstable vibrations.", "The remaining notes are on the crystal's structure and ground state.", "The gap in r²SCAN is typically 20 to 30% too narrow, by our tests."], "values": {"bulk_modulus_GPa": 114, "shear_modulus_GPa": 66.2, "young_modulus_GPa": 166, "poisson_ratio": 0.26, "elastically_stable": true, "elastic_constants_GPa": {"C11": 242, "C12": 73.4, "C13": 55.9, "C33": 187, "C44": 48.3}, "density_g_per_cm3": 2.74, "hydrostatic_bulk_modulus_GPa": 113, "bulk_modulus_bounds_GPa": [113, 116], "shear_modulus_bounds_GPa": [63.8, 68.5], "universal_anisotropy_index": 0.39, "bulk_over_shear_modulus": 1.73, "young_moduli_along_x_y_z_GPa": [211, 211, 168], "linear_compressibilities_along_x_y_z_per_TPa": [2.49, 2.49, 3.85], "longitudinal_sound_speed_km_per_s": 8.6, "transverse_sound_speed_km_per_s": 4.92, "mean_sound_speed_km_per_s": 5.46, "debye_temperature_K": 796, "minimum_lattice_thermal_conductivity_W_per_m_K": 2.5}, "structure": {"cell": {"a": 9.013, "c": 3.15}, "sites": [["Mg", "6h", 0.3767, 0.0336, 0.25], ["H", "6h", 0.1712, 0.1667, 0.25], ["B", "2c", "1/3", "2/3", 0.25], ["O", "6h", 0.1572, 0.6013, 0.25], ["O", "6h", 0.292, 0.2064, 0.25]], "relaxed_in": "r²SCAN", "starting_structure": "a calculated one from the Materials Project"}, "ground_state": {"method": "r²SCAN", "program": "dft", "energy_above_hull_meV_per_atom": 11, "magnetic_order": "none"}, "run_times": {"this_property": ["r²SCAN relaxation in a fixed cell for the elastic constants, 5 runs (26 atoms, 144 k-points): from 11 s (4 steps) to 27 s (5 steps) on 16 vCPUs (AMD EPYC), summing to 87 s."]}}